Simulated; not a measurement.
{"formula": "Sc2MoAl3", "space_group": "R-3m", "property": "optical response and colour of a metal", "method": {"name": "r²SCAN", "program": "dft", "known_error": "In our tests on 21 metals, its reflectance near 633 nm missed the measured one by 4 percentage points in the median, but by 19 to 28 in copper, TiN and AuAl₂, and in an earlier test by 38 in VN."}, "notes": ["The spectrum is that of independent particles, without local fields or spin–orbit coupling. The free electrons' damping isn't calculated, but taken as 0.1 eV. The transitions between bands are smeared by 0.1 eV, and their lifetimes, which would smooth peaks and dips, are left out.", "A reflectance is a flat surface's at normal incidence, and the colour is that of its mirror reflection in daylight. They and ε are means over polarisations. The film is free-standing and has that mean ε, and the sunlight is AM1.5G. The sphere is far smaller than the wavelength, and a value for a range is a mean over photon energy.", "These are the figures of the magnetic order that is given, and can change much with that order. The plasma energy and colour can be far off if the moments are false.", "The lowest plasmon is taken as the first energy at which ε₁ rises through zero with an ε₂ under 2, or under 5 if that zero is sharp. The strongest peak of energy loss can lie far higher. Over 8 eV ε₁ often grazes zero, so the plasmon can be many eV wide, and another zero could have counted. Its energy hasn't been tested against measurement.", "The remaining notes are on the crystal's structure and ground state.", "r²SCAN can give a metal moments that are too large, or that the real one lacks, and can choose the wrong order."], "caution": "The crystal's structure or ground state is in some doubt; see the notes after the results.", "structure": {"cell": {"a": 5.372, "c": 13.026}, "sites": [["Sc", "6c", 0, 0, 0.3711], ["Mo", "3a", 0, 0, 0], ["Al", "9d", 0.5, 0, 0.5]], "relaxed_in": "r²SCAN", "starting_structure": "a calculated one from the Alexandria database"}, "values": {"unscreened_plasma_energy_of_free_electrons_eV": 3.65, "least_unscreened_plasma_energy_over_polarisations_eV": 3.04, "polarisation_of_plasmon_and_onset": "along c", "lowest_plasmon_eV": 16.09, "interband_onset_eV": null, "reflectance_percent": {"450 nm": 53, "550 nm": 50, "633 nm": 51, "650 nm": 51}, "permittivity_at_633_nm": {"ε1": 1.8, "ε2": 18}, "interband_ε2": {"0.5 eV": 47, "0.75 eV": 30, "1 eV": 26, "1.25 eV": 22, "1.5 eV": 21, "2 eV": 18, "3 eV": 13, "5 eV": 7.6}, "colour_CIELAB": {"L*": 76, "a*": 2, "b*": -2, "C*": 2}, "sunlight_absorbed_by_an_opaque_piece_percent": 45, "daylight_through_a_10_nm_film_percent": 25, "width_of_hyperbolic_range_eV": 0.0, "absorption_of_a_small_sphere_in_water_um2_per_um3": {"400 to 700 nm": 16, "700 to 1350 nm": 6.2}, "mean_interband_ε2_from_800_to_2500_nm": 27}, "ground_state": {"method": "r²SCAN", "program": "dft", "energy_above_hull_meV_per_atom": 0, "magnetic_order": "antiferromagnetic", "kind_of_order_is_decided_in_this_method": false}, "notes_on_the_results": {"notes": ["The free electrons' plasma energy is 3.65 eV (3.3 across c and 4.3 along c). The plasmon is given for light polarised along c, where the crystal conducts best. That polarisation's ε₁ first rises through zero at 1.27 eV, but with an ε₂ of 22 that is too damped to count as a plasmon. The lowest zero that is sharp, or has little loss, is the plasmon at 16.09 eV.", "Up to 8 eV, the mean ε₂ of the transitions between bands has local peaks of 9.7 at 4.6 eV and 11 at 6.0 eV. For light polarised along c, the ε₂ of the transitions between bands is already over 1 at 0.3 eV, the lowest energy that is looked at, so no onset is given. A clear window, in which it stays under 1 just above the plasmon, is looked for only where the plasmon lies under 5 eV.", "At 633 nm, depending on the polarisation, it reflects 50% across c and 53% along c, a contrast of 4 points by the unrounded values.", "Between 0.5 and 5 eV, a small sphere of it in water absorbs with its most prominent peak at 3.93 eV, where its cross-section for each volume is 52 μm² per μm³ and ε is −0.95 + 6.2i for the polarisation that absorbs most. The sphere's plasmon needs ε₁ near −3.5 and a small ε₂.", "From 4.69 eV to 5.01 eV, ε₁ is negative for one polarisation and positive for another, and that is the widest of several such stretches. But to count as hyperbolic it has to be larger in size than ε₂ in both, and no such range is 0.05 eV wide. Within that stretch it comes nearest at 4.80 eV, where ε is −0.56 + 8.4i across c and 0.64 + 8.7i along c.", "The remaining notes are on the crystal's structure and ground state.", "The magnetic order is undecided, since the lowest states are too close to rank with confidence."]}, "run_times": {"this_property": ["r²SCAN single point with independent-particle optics (12 atoms, 512 k-points, 94 empty bands, k·p interpolation between the k-points, spin-polarised): 41 min on 16 vCPUs (AMD EPYC)."]}}